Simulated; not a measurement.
{"formula": "Ti2Au3Zn3", "space_group": "R3m", "property": "plasma frequency and Fermi velocity", "method": {"name": "r²SCAN", "program": "The DFT code and BoltzTraP2 26.3.1", "known_error": "In our tests on 28 metals, its plasma frequencies missed the measured ones by 13% in the median and were mostly too high, most of all in the magnets Fe and FeSn, at 1.7 and 2.6 times the measured."}, "notes": ["BoltzTraP2 interpolated the bands from 169 irreducible k-points. The sums over the Fermi surface are at 300 K, without spin–orbit coupling. The plasma frequency is Drude's, unscreened. All electrons are taken to have one mean free path λ, which isn't calculated. Correlations that make electrons heavier are left out."], "values": {"plasma_frequency_eV": 3.29, "rms_fermi_velocity_1e5_m_per_s": 4.69, "resistivity_times_mean_free_path_1e-16_ohm_m2": 22.0, "lowest_plasma_frequency_eV": 3.11, "highest_plasma_frequency_eV": 3.38, "resistivity_times_mean_free_path_along_best_axis_1e-16_ohm_m2": 20.9, "resistivity_times_mean_free_path_along_worst_axis_1e-16_ohm_m2": 24.4}, "structure": {"cell": {"a": 4.468, "c": 21.948}, "sites": [["Ti", "3a", 0, 0, 0], ["Ti", "3a", 0, 0, 0.4982], ["Au", "3a", 0, 0, 0.1248], ["Au", "3a", 0, 0, 0.3696], ["Au", "3a", 0, 0, 0.8787], ["Zn", "3a", 0, 0, 0.249], ["Zn", "3a", 0, 0, 0.6232], ["Zn", "3a", 0, 0, 0.7477]], "relaxed_in": "r²SCAN", "starting_structure": "a calculated one from the Alexandria database"}, "ground_state": {"method": "r²SCAN", "program": "dft", "energy_above_hull_meV_per_atom": 30, "magnetic_order": "none"}, "notes_on_the_results": {"notes": ["The plasma frequency is 3.38 eV in the ab plane and 3.11 along c, with a root mean square of 3.29. On their own k-mesh, these sums have 0.30 states per eV and atom at the Fermi level.", "The resistivity times λ is 20.9 × 10⁻¹⁶ Ω m² in the ab plane and 24.4 along c, with a harmonic mean of 22.0."]}, "run_times": {"this_property": ["r²SCAN single point with band energies, 2 runs (8 atoms, 392 k-points): 27 s (bands at 88 k-points) and 37 s (bands at 169 k-points) on 4 vCPUs (AMD EPYC).", "r²SCAN single point with band energies (8 atoms, 392 k-points, bands at 320 k-points): 17 s on 16 vCPUs (AMD EPYC).", "BoltzTraP2, band interpolation and Boltzmann transport, 2 runs (8 atoms, 4 bands): 4 s (169 irreducible k-points) and 5 s (88 irreducible k-points) on 4 vCPUs (AMD EPYC).", "Together these used 9.4 vCPU-minutes."]}}